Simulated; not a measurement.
{"formula": "SrGa2O4", "space_group": "P2_1/c", "property": "point defect", "of": {"defect": "interstitial Sr"}, "method": {"name": "r²SCAN supercell at one k-point, searched from several starting structures in PBEsol, corrected for its size, and set against HSE06's band edges", "program": "VASP 6.6.1, with our DFT code for the band edges and the permittivity, and pydefect 0.10.1 for the correction"}, "notes": ["Charges from +2 to 0 were calculated, in a supercell of 112 atoms whose images lie 12.0 Å apart. There, at one mean-value k-point, away from Γ, VASP relaxed 63 defect structures with PBEsol, and then, with r²SCAN, the best at each charge that the defect held. A relaxation stops, often at its first step in the second functional, once it is predicted to gain under 4 meV more in the first or 8 meV in the second, and that gain is counted. One that runs out of steps may have up to 50 meV left. The size correction (after Kumagai and Oba) uses a static permittivity of 8.9 to 13.2 by axis.", "Only its likeliest places were calculated, so a lower one may have been missed. Only the nearest neighbours are listed, so longer bonds may be left out.", "The remaining notes are on the crystal's structure and ground state.", "The gap in r²SCAN is typically 20 to 30% too narrow, by our tests."], "caution": "Some of these results are doubtful; see the notes after them.", "structure": {"cell": {"a": 8.119, "b": 10.752, "c": 12.002, "beta": 131.05}, "sites": [["Sr", "4e", 0.2035, 0.1532, 0.1994], ["Sr", "4e", 0.2208, 0.6089, 0.2256], ["Ga", "4e", 0.1683, 0.1144, 0.905], ["Ga", "4e", 0.2585, 0.6142, 0.9296], ["Ga", "4e", 0.3486, 0.1371, 0.5677], ["Ga", "4e", 0.4025, 0.6348, 0.593], ["O", "4e", 0.0829, 0.5353, 0.7498], ["O", "4e", 0.1056, 0.2413, 0.4542], ["O", "4e", 0.1852, 0.7164, 0.4163], ["O", "4e", 0.2449, 0.5197, 0.0524], ["O", "4e", 0.3165, 0.0266, 0.0794], ["O", "4e", 0.3144, 0.1165, 0.8355], ["O", "4e", 0.4524, 0.135, 0.472], ["O", "4e", 0.4637, 0.7176, 0.7516]], "relaxed_in": "r²SCAN", "starting_structure": "a calculated one from the Materials Project"}, "values": {"stable_charges": null, "transition_levels": null, "formation_energy_with_fermi_level_at_valence_band_top_eV": null, "formation_energy_with_fermi_level_in_mid_gap_eV": null}, "ground_state": {"method": "r²SCAN", "program": "our DFT code", "energy_above_hull_meV_per_atom": 0, "magnetic_order": "none"}, "notes_on_the_results": {"notes": ["The band edges are HSE06's, by our DFT code, 4.5 eV apart. Aligned by the mean electrostatic potential, HSE06's valence-band top lies 0.80 eV below r²SCAN's, and its conduction-band bottom 0.33 eV above r²SCAN's, whose gap is 3.39 eV with the supercell's settings. Unless it is said below, a deep level stays put while those edges move, so its depth changes by that edge's shift.", "The defect's levels aren't settled, since at a charge of 0 the whole cell rearranged. Started from the same rearrangement, the perfect supercell gains nothing that matters in PBEsol, so the rearrangement is the defect's own, and reaches too far for this cell.", "The study goes on without counting those runs of the defect, so none of the numbers below is settled. That leaves no calculated state at a charge of 0, though one there may be stable. It may lie far lower, so any formation energy below may be far too high, and any charge beyond those that were calculated is a guess. As the Fermi level rises through the gap, the defect's charge goes from +2 to +1, then 0. (+2/+1) is shallow: no deeper state of its electron was found, and a hydrogen-like model with a calculated band mass of 0.37 free-electron masses binds it by roughly 0.16 eV. (+1/0) isn't settled: at a charge of 0, a state that holds its electron may be missing. It isn't known whether the defect can turn negative.", "At a charge of +2, it has 7 O at 2.40 to 2.72 Å and 2 Ga at 2.84 Å, and one Sr atom has moved 1.1 Å away from it.", "Formation energy, not settled: 0.57 eV with the Fermi level in mid-gap (−3.96 eV at the valence-band top and 4.90 eV or less at the conduction-band bottom), under the conditions of growth that favour the defect most, with a chemical potential, counted from the element at 0 K, of −2.69 eV for Sr, in equilibrium with elemental Ga and solid Sr₃Ga₄O₉ from the Materials Project. Under the conditions that favour it least, it costs 2.98 eV more. Where the energy is below zero, the defect would form until it had moved the Fermi level.", "At a charge of 0 at least one starting structure didn't settle, or rearranged the whole cell, and is left out."], "on_the_method": {"known_error": "This sort of defect wasn't checked systematically, but donors' levels deeper than 0.1 eV were 0.4 eV from measured ones on average, and anion vacancies' 0.6 eV; formation energies were 0.5 eV off for Schottky and Frenkel pairs, nearly all in halides, and a like calculation of neutral oxygen vacancies was 0.8 eV off."}}, "run_times": {"this_property": ["Our DFT code, r²SCAN single point (56 atoms, 16 k-points): 11 s on 16 vCPUs (AMD EPYC).", "Our DFT code, HSE06 single point with band energies (56 atoms, 8 k-points, bands at 5 k-points): 5.8 min on 32 vCPUs (AMD EPYC).", "Our DFT code, r²SCAN single point with band energies (56 atoms, 36 k-points, bands at 4 k-points): 20 s on 16 vCPUs (AMD EPYC).", "Our DFT code, r²SCAN DFPT Γ-point phonons, permittivity and Born charges with their ground state (56 atoms, 16 k-points, further k-points of its own for the field's response): 9.4 min on 16 vCPUs (AMD EPYC).", "pydefect, finite-size charge corrections, 36 runs: 2 to 5 s each on 4 vCPUs, summing to 82 s.", "Its runs, timed or not, include those on the perfect crystal, and any on an element, but not those behind its hull of competing phases."]}}